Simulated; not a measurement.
{"formula": "MgNb2Rh3Sb3", "space_group": "Cc", "property": "electric field gradients and quadrupole couplings", "method": {"name": "r²SCAN", "program": "dft", "known_error": "In our tests on 74 crystals, 83 quadrupole couplings of various elements lay typically 10% from the measured ones, and within 25% four times in five, though small ones can be far off."}, "notes": ["The gradients are for atoms at rest. Vzz is the tensor's principal value of largest size. A coupling is the size of eQVzz/h, for the isotope's tabulated quadrupole moment Q (Stone, IAEA, INDC(NDS)-0833, 2021). A site's number counts its element's sites in the structure's order.", "Spin–orbit coupling is left out, which can move the gradients at and beside Sb. In our tests it moved some heavy elements' by next to nothing, and Bi's in Bi₂Se₃ by over half."], "caution": "Some of these results are doubtful; see the notes after them.", "values": {"sites": {"Mg": {"Vzz_1e21_V_per_m2": -0.27, "asymmetry": 0.63, "isotope": "25Mg", "quadrupole_coupling_size_MHz": 1.31, "highest_NQR_line_MHz": 0.369}, "Nb1": {"Vzz_1e21_V_per_m2": -0.9, "asymmetry": 0.67, "isotope": "93Nb", "quadrupole_coupling_size_MHz": 6.93, "highest_NQR_line_MHz": 1.11}, "Nb2": {"Vzz_1e21_V_per_m2": 0.79, "asymmetry": 0.88, "isotope": "93Nb", "quadrupole_coupling_size_MHz": 6.14, "highest_NQR_line_MHz": 0.956}, "Rh1": {"Vzz_1e21_V_per_m2": 5.01, "asymmetry": 0.65}, "Rh2": {"Vzz_1e21_V_per_m2": -3.1, "asymmetry": 0.4}, "Rh3": {"Vzz_1e21_V_per_m2": -2.84, "asymmetry": 0.1}, "Sb1": {"Vzz_1e21_V_per_m2": -5.71, "asymmetry": 0.24, "Vzz_axis": "at 90° to its shortest bond (to Rh)", "isotope": "121Sb", "quadrupole_coupling_size_MHz": 75.0, "highest_NQR_line_MHz": 22.2}, "Sb2": {"Vzz_1e21_V_per_m2": 5.23, "asymmetry": 0.22, "Vzz_axis": "at 64° to its shortest bond (to Rh)", "isotope": "121Sb", "quadrupole_coupling_size_MHz": 68.6, "highest_NQR_line_MHz": 20.4}, "Sb3": {"Vzz_1e21_V_per_m2": -5.99, "asymmetry": 0.72, "Vzz_axis": "at 47° to its shortest bond (to Rh)", "isotope": "121Sb", "quadrupole_coupling_size_MHz": 78.6, "highest_NQR_line_MHz": 21.8}}}, "structure": {"cell": {"a": 7.575, "b": 13.104, "c": 7.579, "beta": 109.57}, "sites": [["Mg", "4a", 0, 0.0849, 0], ["Nb", "4a", 0.002, 0.2508, 0.505], ["Nb", "4a", 0.0046, 0.4169, 0.0049], ["Rh", "4a", 0.3648, 0.4073, 0.1148], ["Rh", "4a", 0.3724, 0.2412, 0.6364], ["Rh", "4a", 0.3943, 0.0836, 0.1358], ["Sb", "4a", 0.2438, 0.0785, 0.7562], ["Sb", "4a", 0.2504, 0.2471, 0.2575], ["Sb", "4a", 0.2625, 0.4191, 0.7478]], "relaxed_in": "r²SCAN", "starting_structure": "a calculated one from the Open Quantum Materials Database"}, "ground_state": {"method": "r²SCAN", "program": "dft", "energy_above_hull_meV_per_atom": 0, "magnetic_order": "none"}, "notes_on_the_results": {"notes": ["By Löwdin's projections, Sb1's p orbital along the axis of Vzz holds 1.27 electrons, and the two across it 1.24 each on average; Sb2's p orbital along the axis of Vzz holds 1.28 electrons, and the two across it 1.23 each on average; Sb3's p orbital along the axis of Vzz holds 1.26 electrons, and the two across it 1.23 each on average. These counts move charge from anions to cations, so they compare only between sites with like neighbours, and to about 0.03 electron. In our tests an imbalance of under 0.2 electron followed the gradient poorly.", "Where the asymmetry is near 1, Vzz's sign and axis say little.", "The remaining notes are on the crystal's structure and ground state.", "Without spin–orbit coupling, a narrow gap in r²SCAN of a compound of Sb, Te, Hg or Tl can be too wide as well as too narrow."]}, "run_times": {"this_property": ["r²SCAN single point with electric field gradients (18 atoms, 96 k-points): 21 s on 16 vCPUs (AMD EPYC).", "r²SCAN single point (18 atoms, 96 k-points): 32 s on 16 vCPUs (Intel Xeon).", "Together these used 14 vCPU-minutes."]}}